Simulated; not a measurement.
{"formula": "Th6Cd23", "space_group": "Fm-3m", "property": "orbital make-up of the electronic states", "method": {"name": "r²SCAN, with Löwdin's projections of the states", "program": "our DFT code", "known_error": "In our tests on 61 crystals, our DFT code and VASP agreed within 0.05 eV on a centre and 1 point on a share nine times in ten, but another choice of orbitals often changes a share by 10 to 60% of itself, and typically moves a centre by 0.1 eV, or by 0.3 for an early metal's d and 0.7 for a metal's p."}, "notes": ["Our DFT code projects the states on free atoms' orbitals, made orthogonal by Löwdin's method, and our own script averages over energy, so counts and shares are approximate.", "A shell's centre is the mean energy of the middle 80% of its filled states, over all its element's atoms, and its marks are the means around their 10% and 90% points. Its count includes its share of the bonds, so a formally empty shell has one too.", "In our tests against measurement (in arXiv:1505.05245 and arXiv:2007.11150), r²SCAN put the d states of Zn and Cd 1.6 to 3.2 eV too high.", "Energies are from the Fermi level, and states are counted down to −12 eV, or −17 for Th 6d and Cd 4d. A shell may have gaps between its marks, so its centre is a mean and needn't be a level. Weight in a distant band can pull a mark far out, and the centre too.", "Densities of states are of both spins, and are converged to about 5%, except beside narrow peaks and in dips. Those at the Fermi level are averaged over about 0.1 eV, so beside a steep edge they take in its tail.", "The rest of the states lies in shells that aren't named, such as most elements' outer s, or in no orbital, as between the atoms. Most metals' empty p shells aren't projected on, so their neighbours' counts and shares take in part of that weight.", "The d shell of Th is wide enough to take in part of the neighbours' states, so its weight in the filled states and at the Fermi level can be too high.", "The f shell of Th is empty in the free atom, so its count is mixed in from other states, and its weight in the filled states and at the Fermi level depends much on the projection.", "These states are calculated without spin–orbit coupling, which would split Th 5f and Th 6d."], "caution": "The crystal's structure or ground state is in some doubt; see the notes after the results.", "structure": {"cell": {"a": 14.019}, "sites": [["Th", "24e", 0.3063, 0, 0], ["Cd", "4a", 0, 0, 0], ["Cd", "24d", 0, 0.25, 0.25], ["Cd", "32f", 0.1203, 0.1203, 0.1203], ["Cd", "32f", 0.3315, 0.3315, 0.3315]], "relaxed_in": "r²SCAN", "starting_structure": "a calculated one from the Materials Project"}, "values": {"filled_shells": {"Th 6d": {"electrons_per_atom": 3.6, "centre_eV": -1.72, "lower_mark_eV": -5.1, "upper_mark_eV": -0.4}, "Th 5f": {"electrons_per_atom": 0.4, "centre_eV": -1.14, "lower_mark_eV": -4.5, "upper_mark_eV": -0.2}, "Cd 4d": {"electrons_per_atom": 10.0, "centre_eV": -9.39, "lower_mark_eV": -10.1, "upper_mark_eV": -8.8}}, "states_at_the_fermi_level_per_eV_per_atom": 0.41, "mean_states_per_eV_per_atom_in_ranges_from_the_fermi_level": {"−1.5 to 0 eV": 0.52, "−0.3 to 0 eV": 0.36, "0 to 0.3 eV": 0.54, "0 to 1.5 eV": 0.86}, "shares_at_the_fermi_level_percent": {"Th 6d": 50, "Th 5f": 14, "Cd 4d": 1, "the rest": 35}, "states_at_the_fermi_level_per_eV_per_atom_of_its_element": {"Th 6d": 0.98, "Th 5f": 0.27, "Cd 4d": 0.007}}, "ground_state": {"method": "r²SCAN", "program": "our DFT code", "energy_above_hull_meV_per_atom": 18, "magnetic_order": "ferromagnetic"}, "notes_on_the_results": {"notes": ["Within 1.5 eV of the Fermi level the density of states, per eV and atom and averaged over about 0.1 eV, is highest (1.70) at the upper end of that range. Within 1.5 eV of the Fermi level it is lowest (0.34) at −0.15 eV.", "The remaining notes are on the crystal's structure and ground state.", "DFT often gives a metal weak moments that the real one lacks, so this one's may not be real."]}, "run_times": {"this_property": ["Our DFT code, r²SCAN single point with density of states (29 atoms, 5×5×5 k-mesh, 8×8×8 k-mesh for the density of states, spin-polarised): 4.8 min on 16 vCPUs (Intel Xeon)."]}}